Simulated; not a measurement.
{"formula": "UTe2I2", "space_group": "C2/m", "property": "Bader charges", "method": {"name": "r²SCAN+rVV10, with Bader's analysis of the density", "program": "our DFT code", "known_error": "In our tests on over 100 crystals, our DFT code's and VASP's mean charges of an element differed by 0.01 e in the median, and by about 0.3 e at most, in perchlorates, where our DFT code's match a calculation with all the electrons."}, "notes": ["A Bader charge is not an oxidation state: in a salt it's usually smaller, and in an alloy it also counts how the atoms share the space.", "Our own script averages the atoms' charges, and gives any maximum of the density on a bond between two like atoms of a non-metal or metalloid to those atoms.", "The values leave out spin–orbit coupling.", "The remaining notes are on the crystal's structure and ground state.", "A partly filled 5f shell has several states in r²SCAN, and a calculation can end in one that is up to 0.1 eV per atom above the lowest, with another gap and another ranking of the magnetic orders.", "The ground state's moments on uranium are the spins alone, without the orbital moments that spin–orbit coupling brings. The real moments on uranium, and their order, may be quite different, or they may vanish.", "r²SCAN puts the filled 5f levels of uranium too high and the empty ones too low, so the real gap may be much wider than r²SCAN's, as it was by 1.5 to 2 eV in our tests of three dioxides.", "r²SCAN+rVV10 can choose the wrong magnetic order, or give one to a crystal that really has none."], "caution": "The crystal's structure or ground state is in some doubt; see the notes after the results.", "values": {"mean_charges_e": {"U": 1.82, "Te": -0.36, "I": -0.55}, "mean_basin_volumes_Å3": {"U": 21.6, "Te": 40.9, "I": 44.2}}, "structure": {"cell": {"a": 7.605, "b": 14.192, "c": 7.727, "beta": 111.9}, "sites": [["U", "4g", 0, 0.1434, 0], ["Te", "4i", 0.1303, 0, 0.3387], ["Te", "4i", 0.3415, 0, 0.1236], ["I", "8j", 0.2282, 0.2071, 0.748]], "relaxed_in": "r²SCAN+rVV10", "starting_structure": "a calculated one, made by putting other elements into a structure from the Materials Project or the Crystallography Open Database and relaxing it with the learned potential PET-OMat"}, "ground_state": {"method": "r²SCAN+rVV10", "program": "our DFT code", "energy_above_hull_meV_per_atom": 7, "magnetic_order": "antiferromagnetic"}, "notes_on_the_results": {"notes": ["The remaining notes are on the crystal's structure and ground state.", "The ground state's band edges weren't searched for again with spin–orbit coupling, so its gap with that may be too wide."]}, "run_times": {"this_property": ["Our DFT code, r²SCAN+rVV10 single point with Bader charges (20 atoms, 60 k-points, spin-polarised): 5.3 min on 16 vCPUs (Intel Xeon)."]}}